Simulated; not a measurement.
{"formula": "BaCaCdSb2", "space_group": "Cmc2_1", "property": "Pockels effect", "method": {"name": "r²SCAN perturbation theory for χ⁽²⁾, the Raman tensors and the Born charges, and r²SCAN+rVV10 finite displacements for the vibrations at Γ, in a clamped cell at 0 K and at low optical frequency", "program": "The DFT code, with our own scripts for combining those by Veithen, Gonze and Ghosez's formula", "known_error": "In our tests on three crystals whose gaps in r²SCAN are under 1.5 eV, CdSe's r was 0.9 times the measured one, GaAs's 1.4 times, and CuCl's had the wrong sign."}, "notes": ["r is in Voigt's notation, with x, y and z along a, b and c. Symmetry gives the entries that aren't listed, and all change sign in the inverted crystal.", "Each largest value is over all polarisations of the light and directions of the field. The field's sense, which isn't given, is the one that makes r positive, and its parts' signs follow that.", "A field E changes the refractive index n by −n³rE/2.", "The values leave out spin–orbit coupling.", "The remaining notes are on the crystal's structure and ground state.", "Without spin–orbit coupling, a narrow gap in r²SCAN+rVV10 of a compound of Sb, Te, Hg or Tl can be too wide as well as too narrow.", "With spin–orbit coupling a gap in r²SCAN+rVV10 is usually too narrow, so it needn't be nearer the real one than the gap without."], "structure": {"cell": {"a": 4.733, "b": 18.704, "c": 7.415}, "sites": [["Ba", "4a", 0, 0.1978, 0], ["Ca", "4a", 0, 0.0206, 0.3007], ["Cd", "4a", 0, 0.406, 0.132], ["Sb", "4a", 0, 0.1663, 0.5169], ["Sb", "4a", 0, 0.4413, 0.5195]], "relaxed_in": "r²SCAN+rVV10", "starting_structure": "a calculated one from the Open Quantum Materials Database"}, "values": {"largest_r_pm_per_V": 1.15, "largest_n3r_pm_per_V": 39.2, "largest_n3r_over_the_permittivity_along_the_field_pm_per_V": 2.36, "of_the_largest_r": {"light_polarised": "at θ = 48° from z and φ = 0° from x", "field": "at θ = 69° from z and φ = 0° from x", "electrons_part_pm_per_V": 0.94, "ions_part_pm_per_V": 0.2, "clamped_permittivity_along_the_field": 16.6, "vibrations_that_give_most": [{"frequency_cm-1": 75, "part_pm_per_V": -0.39, "kinetic_energy": "59% on Sb, 21% on Cd and 12% on Ca"}, {"frequency_cm-1": 77, "part_pm_per_V": 0.29, "kinetic_energy": "60% on Sb, 23% on Ba and 15% on Ca"}, {"frequency_cm-1": 176, "part_pm_per_V": 0.24, "kinetic_energy": "75% on Ca and 21% on Sb"}]}, "r_pm_per_V": {"r51": 1.07, "r23": 0.84, "r13": 0.64, "r42": 0.54, "r33": 0.15}, "electrons_parts_pm_per_V": {"r51": 0.88, "r23": 0.2, "r13": 0.83, "r42": 0.21, "r33": -0.21}, "ions_parts_pm_per_V": {"r51": 0.2, "r23": 0.64, "r13": -0.19, "r42": 0.33, "r33": 0.36}, "refractive_indices_for_light_polarised": {"along a": 3.285, "along b": 3.268, "along c": 3.195}}, "ground_state": {"method": "r²SCAN+rVV10", "program": "dft", "energy_above_hull_meV_per_atom": 0, "magnetic_order": "none"}, "notes_on_the_results": {"notes": ["The electrons' response keeps r²SCAN's own gap, which is about 0.6 eV on its k-mesh, though a mesh can miss the band edges. The cell is clamped, as above its acoustic resonances, so the part that a piezoelectric strain adds is left out.", "The product n³r is largest for about the same light and field as r.", "The ratio of n³r to the clamped permittivity along the field is largest for about the same light and field as r."]}, "run_times": {"this_property": ["r²SCAN DFPT Raman tensors and χ⁽²⁾ with their ground state (10 atoms, 75 k-points, 968-point k-mesh for the density and further k-points of its own for the field's response): 24 min on 16 vCPUs (Intel Xeon).", "r²SCAN+rVV10 finite-difference Γ-point phonons with their ground state (10 atoms, 80 k-points): 2.5 min on 16 vCPUs (Intel Xeon).", "r²SCAN DFPT permittivity and Born charges with their ground state (10 atoms, 80 k-points, 270-point k-mesh for the density and further k-points of its own for the field's response): 4.1 min on 16 vCPUs (Intel Xeon).", "Together these used 8.2 vCPU-hours."]}}